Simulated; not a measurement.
{"formula": "Sr6Au5Sn", "space_group": "Immm", "property": "orbital make-up of the electronic states", "method": {"name": "r²SCAN, with Löwdin's projections of the states", "program": "our DFT code", "known_error": "In our tests on 61 crystals, our DFT code and VASP agreed within 0.05 eV on a centre and 1 point on a share nine times in ten, but another choice of orbitals often changes a share by 10 to 60% of itself, and typically moves a centre by 0.1 eV, or by 0.3 for an early metal's d and 0.7 for a metal's p."}, "notes": ["Our DFT code projects the states on free atoms' orbitals, made orthogonal by Löwdin's method, and our own script averages over energy, so counts and shares are approximate.", "A shell's centre is the mean energy of the middle 80% of its filled states, over all its element's atoms, and its marks are the means around their 10% and 90% points. Its count includes its share of the bonds, so a formally empty shell has one too.", "Energies are from the Fermi level, and states are counted down to −12 eV, or −17 for Sn 5s and Sn 5p. A shell may have gaps between its marks, so its centre is a mean and needn't be a level. Weight in a distant band can pull a mark far out, and the centre too.", "Densities of states are of both spins, and are converged to about 5%, except beside narrow peaks and in dips. Those at the Fermi level are averaged over about 0.1 eV, so beside a steep edge they take in its tail.", "The rest of the states lies in shells that aren't named, such as most elements' outer s, or in no orbital, as between the atoms. Most metals' empty p shells aren't projected on, so their neighbours' counts and shares take in part of that weight.", "The empty d shell of Sr is projected on for the shares, and not for the counts.", "The d shell of Sr is wide enough to take in part of the neighbours' states, so its weight at the Fermi level can be too high.", "These states are calculated without spin–orbit coupling, which would split Au 5d and Sn 5p."], "values": {"filled_shells": {"Au 5d": {"electrons_per_atom": 9.9, "centre_eV": -4.46, "lower_mark_eV": -4.8, "upper_mark_eV": -4.0}, "Sn 5s": {"electrons_per_atom": 1.7, "centre_eV": -6.87, "lower_mark_eV": -7.3, "upper_mark_eV": -4.1}, "Sn 5p": {"electrons_per_atom": 4.1, "centre_eV": -1.22, "lower_mark_eV": -3.6, "upper_mark_eV": -0.3}}, "states_at_the_fermi_level_per_eV_per_atom": 0.57, "mean_states_per_eV_per_atom_in_ranges_from_the_fermi_level": {"−1.5 to 0 eV": 0.44, "−0.3 to 0 eV": 0.62, "0 to 0.3 eV": 0.53, "0 to 1.5 eV": 0.51}, "shares_at_the_fermi_level_percent": {"Sr 4d": 54, "Sn 5p": 9, "Au 5d": 3, "the rest": 33}, "states_at_the_fermi_level_per_eV_per_atom_of_its_element": {"Sr 4d": 0.62, "Au 5d": 0.048, "Sn 5s": 0.024, "Sn 5p": 0.64}}, "structure": {"cell": {"a": 5.395, "b": 7.81, "c": 16.316}, "sites": [["Sr", "4g", 0, 0.242, 0], ["Sr", "8l", 0, 0.2524, 0.3314], ["Au", "2b", 0, 0.5, 0.5], ["Au", "4i", 0, 0, 0.1669], ["Au", "4j", 0.5, 0, 0.336], ["Sn", "2c", 0.5, 0.5, 0]], "relaxed_in": "r²SCAN", "starting_structure": "a calculated one from the Alexandria database"}, "ground_state": {"method": "r²SCAN", "program": "our DFT code", "energy_above_hull_meV_per_atom": 67, "magnetic_order": "none"}, "notes_on_the_results": {"notes": ["Within 1.5 eV of the Fermi level the density of states, per eV and atom and averaged over about 0.1 eV, is highest (0.63) at −0.15 eV. Within 1.5 eV of the Fermi level it is lowest (0.21) at the lower end of that range."]}, "run_times": {"this_property": ["Our DFT code, r²SCAN single point with density of states, 2 runs (12 atoms, 7×7×7 k-mesh, 13×13×13 k-mesh for the density of states): 48 to 56 s each on 16 vCPUs (AMD EPYC).", "Of these, the runs added for the analysis of the shells (methods run: r²SCAN) used 13 vCPU-minutes.", "Of these, the runs added for the analysis of the Fermi level (methods run: r²SCAN) used 15 vCPU-minutes.", "A calculation may also rest on runs that weren't added for it."]}}